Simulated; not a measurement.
{"material": "amorphous B₃₄Y₃₀Si₁₉Al₁₇ oxynitride with 5% N", "nominal_atomic_percent": {"Al": 6.65, "B": 13.3, "N": 3.04, "O": 57.83, "Si": 7.43, "Y": 11.74}, "how_its_cells_were_made": "The learned potential PET-MAD-S 1.6 cooled 6 melts of about 100 atoms (starting temperature 3500 to 4300 K) at 97 to 120 K/ps, with its pressure corrected to DFT's, to 45% of their starting temperature, and then to 300 K in a few ps. VASP, in r²SCAN+rVV10 without spin, then relaxed each glass's atoms and volume at 0 K. Springs kept the hot anions from pairing. So fast a quench leaves more disorder than a real glass has, and the composition may really crystallise or unmix.", "cell": "Number 1 of 6. One cell's values scatter about the glass's.", "atoms_in_the_cell": {"Al": 7, "B": 14, "N": 3, "O": 59, "Si": 7, "Y": 12}, "structure": {"method": "A learned potential's quench, last relaxed in r²SCAN+rVV10 by our DFT code.", "cubic_cell_side_angstrom": 10.654, "positions_angstrom": {"Al": [[6.35, 9.61, 7.92], [10.19, 10.47, 5.15], [8.92, 5.22, 5.13], [3.83, 1.33, 2.14], [6.97, 7.4, 6.14], [7.18, 1.8, 0.81], [1.14, 6.91, 4.94]], "B": [[9.66, 8.66, 6.88], [3.41, 8.65, 4.73], [0.47, 5.06, 6.68], [0.82, 9.86, 7.49], [4.96, 2.85, 0.05], [1.25, 5.66, 0.53], [8.61, 4.69, 8.85], [6.26, 0.4, 3.0], [2.75, 5.24, 7.7], [8.93, 7.96, 0.95], [8.2, 5.86, 0.96], [7.73, 9.3, 4.05], [6.05, 4.92, 9.66], [1.41, 0.61, 10.22]], "N": [[9.1, 9.48, 3.73], [10.41, 9.06, 8.08], [1.71, 4.32, 7.06]], "O": [[3.84, 8.13, 10.42], [3.37, 1.34, 7.22], [10.44, 8.77, 5.71], [8.22, 4.26, 3.87], [1.2, 7.04, 0.49], [4.06, 5.16, 7.32], [8.92, 1.08, 5.36], [6.01, 7.99, 7.51], [5.73, 6.24, 9.91], [6.6, 0.11, 6.63], [4.04, 9.63, 5.42], [6.75, 10.31, 4.02], [0.66, 0.39, 3.88], [6.89, 3.1, 1.86], [9.41, 3.56, 8.95], [0.51, 1.4, 9.52], [9.91, 6.53, 4.44], [5.75, 1.74, 10.42], [5.25, 6.78, 5.46], [2.56, 7.83, 5.48], [0.88, 8.02, 3.39], [7.25, 8.07, 4.41], [2.15, 9.6, 7.82], [2.05, 5.24, 4.51], [9.25, 9.22, 0.59], [2.55, 2.12, 3.0], [3.75, 3.33, 5.16], [7.09, 9.96, 9.43], [4.06, 2.75, 1.09], [0.86, 4.98, 10.06], [4.18, 6.18, 1.56], [8.34, 7.01, 0.17], [8.83, 1.46, 0.42], [8.57, 1.37, 7.81], [7.14, 5.77, 1.9], [9.25, 7.41, 2.17], [8.96, 4.79, 0.83], [1.54, 4.87, 1.61], [0.51, 6.41, 6.62], [0.51, 0.32, 6.72], [4.62, 9.97, 8.44], [7.55, 5.74, 6.05], [1.13, 2.74, 5.0], [3.71, 10.41, 1.53], [3.66, 8.31, 3.42], [6.64, 2.5, 6.02], [8.34, 8.44, 6.85], [5.86, 8.11, 1.23], [0.0, 2.32, 2.41], [2.41, 6.36, 8.38], [2.73, 0.54, 9.76], [7.19, 4.48, 9.08], [10.06, 4.33, 6.2], [5.17, 1.2, 3.31], [6.81, 0.32, 1.76], [5.05, 4.03, 10.06], [5.6, 4.72, 3.55], [9.14, 5.85, 8.51], [1.01, 10.54, 0.66]], "Si": [[7.71, 1.32, 6.43], [1.05, 1.94, 3.57], [4.9, 7.06, 0.39], [7.04, 4.37, 2.8], [9.9, 7.93, 3.55], [3.22, 0.14, 8.24], [2.26, 3.88, 5.46]], "Y": [[10.55, 2.4, 7.43], [5.62, 4.59, 5.88], [9.81, 0.23, 2.01], [10.39, 3.35, 0.35], [3.91, 7.63, 7.27], [9.12, 10.54, 9.4], [0.27, 6.88, 8.99], [5.55, 7.11, 3.28], [5.27, 9.94, 0.08], [3.35, 4.42, 2.6], [2.36, 8.61, 1.59], [4.76, 1.07, 5.59]]}}, "density": {"method": "The volume that VASP's r²SCAN+rVV10 gave after the learned potential's quench.", "known_error": "It was 4% from the measured density (root mean square) in 45 oxide glasses and dense films.", "g_per_cm3": 3.56}, "thermal_conductivity": {"method": "Calculated by the harmonic theory of Allen and Feldman, in r²SCAN+rVV10 without spin, by our plane-wave PAW DFT code. That relaxed the cell's atoms again at its volume, to 0.003 eV/Å, and found its force constants by perturbation theory, at 500 eV and Γ. They were interpolated to 4×4×4 wavevectors, with the long-ranged forces of the Born charges. A mode's diffusivity sums its couplings to the others by the heat flux, and we gave that sum's delta function a Gaussian's standard deviation of 1.4 meV, which is four spacings of the lower half of the modes. The modes have Bose–Einstein statistics, and the structure is frozen at every temperature. Anharmonicity, the long free paths of sound waves, any electrons' heat and a film's interfaces are left out.", "known_error": "It usually reads low, and it failed its check on films. For about 55 bulk oxide glasses at room temperature, it gave a median 0.8 of the measured value, and 0.65 to 1.1 for eight in ten. About a quarter of those were measured as diffusivities, which we multiplied by our own heat capacities. For 19 oxide and nitride films the median was 0.8 too, but that range was 0.5 to 1.6, and it predicted the changes between one laboratory's films no better than assuming none. In–Zn and In–Ga–Zn oxides read 0.45 to 0.75, and no oxide of Hf or Zr could be checked. Other temperatures are nearly unchecked, and the cold values can be much lower still, as Si₃N₄'s was at 100 K.", "at_300_k_w_per_m_k": 0.747, "along_x_y_and_z_at_300_k_w_per_m_k": [0.784, 0.781, 0.675], "by_temperature_w_per_m_k": {"100 K": 0.406, "150 K": 0.545, "200 K": 0.637, "250 K": 0.701, "300 K": 0.747, "400 K": 0.808, "500 K": 0.846, "600 K": 0.872}}, "dielectric_response": {"method": "Perturbation theory in r²SCAN+rVV10 by our DFT code, on a shifted 2×2×2 mesh, with the ions' part from the harmonic modes at Γ. One soft mode can dominate that part in a cell.", "known_error": "These weren't themselves checked against measurements. In 356 oxide cells both constants were a median 2% above those of a method in VASP, whose static constant erred by about 25% against measured oxides. That one was 1.6 to 1.8 times too high for five of nine films with much La or Zr, and only 0.4 to 0.6 of the four highest measured constants, those of Nb₂O₅, SrTa₂O₆, LaLuO₃ and a bismuth borate.", "electronic_dielectric_constant": 3.01, "static_dielectric_constant": 9.99, "mean_born_charges_e": {"Al": 2.82, "B": 2.21, "N": -2.14, "O": -1.88, "Si": 3.19, "Y": 3.69}}, "run_times": ["r²SCAN+rVV10 relaxation, perturbation theory with a field and Allen–Feldman sums in our DFT code (102 atoms): 509 s on 16 vCPUs (AMD EPYC)."]}